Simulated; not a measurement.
{"formula": "BiBO3", "space_group": "P2_1/c", "property": "point defect", "of": {"defect": "N on O's site", "site": ["O", "4e", 0.2614, 0.0223, 0.363]}, "method": {"name": "HSE06 supercell at one k-point, with the atoms held where r²SCAN left them after a search in PBEsol, and corrected for its size", "program": "VASP 6.6.1, with our DFT code for the band gap and the permittivities, and pydefect 0.10.1 for the correction"}, "notes": ["Only the nearest neighbours are listed, so longer bonds may be left out.", "The remaining notes are on the crystal's structure and ground state.", "With spin–orbit coupling a gap in r²SCAN is usually too narrow, so it needn't be nearer the real one than the gap without."], "structure": {"cell": {"a": 6.616, "b": 5.052, "c": 8.321, "beta": 109.25}, "sites": [["Bi", "4e", 0.2414, 0.2395, 0.1237], ["B", "4e", 0.2895, 0.7472, 0.8878], ["O", "4e", 0.1651, 0.6229, 0.4663], ["O", "4e", 0.2614, 0.0223, 0.363], ["O", "4e", 0.4296, 0.615, 0.3281]], "relaxed_in": "r²SCAN", "starting_structure": "a measured one from the Crystallography Open Database"}, "values": {"host_band_gap_eV": 4.43, "stable_charges": [1, 0, -1], "transition_levels": [{"charges": "+1/0", "above_valence_band_eV": 0.08, "below_conduction_band_eV": 4.34}, {"charges": "0/-1", "above_valence_band_eV": 1.07, "below_conduction_band_eV": 3.36}]}, "ground_state": {"method": "r²SCAN", "program": "our DFT code", "energy_above_hull_meV_per_atom": 0, "magnetic_order": "none"}, "notes_on_the_results": {"notes": ["Charges from +1 to −1 were calculated, in a supercell of 80 atoms whose images lie 10.1 Å apart. There, at one mean-value k-point, away from Γ, VASP relaxed eleven defect structures with PBEsol, and then, with r²SCAN, the best at each charge that the defect held. A relaxation stops, often at its first step in the second functional, once it is predicted to gain under 4 meV more in the first or 8 meV in the second, and that gain is counted. One that runs out of steps may have up to 50 meV left. The size correction (after Kumagai and Oba) uses a static permittivity of 12 to 24 by axis. Of three sites it is on the one that is lowest at a charge of −1, by 0.13 and 0.16 eV in PBEsol. Its other charges were started only there, and on another site its levels may differ.", "VASP then ran HSE06 on three of the defect's structures and on the perfect cell, with the atoms held. Those are the states that were stable in r²SCAN or might become so, and the hybrid hasn't tested any other charge. The valence-band top is the perfect cell's highest level, moved by r²SCAN's step from its k-point to the true top, and the gap of 4.4 eV is HSE06's by our DFT code. These values leave out spin–orbit coupling, which narrows the ground state's gap by 0.46 eV.", "As the Fermi level rises through the gap, the defect's charge goes from +1 to 0, then −1. (+1/0) lies 0.08 eV above the valence-band top and 4.34 eV below the conduction-band bottom. (0/−1) lies 1.07 eV above the valence-band top and 3.36 eV below the conduction-band bottom.", "Counting from the valence-band top, the study from r²SCAN's energies, in the same gap, has (+1/0) at 0.30 eV; (0/−1) at 1.11 eV.", "At a charge of −1, it has 1 B at 1.43 Å and 2 Bi at 2.17 to 2.23 Å, where O had 1 B at 1.38 Å and 1 Bi at 2.24 Å. At a charge of 0, with one unpaired electron and 74% of the atoms' spin on one N, it has 1 B at 1.45 Å, where O had 1 B at 1.38 Å. At a charge of +1, it has 1 B at 1.44 Å and 1 Bi at 2.19 Å, where O had 1 B at 1.38 Å, and lies 0.3 Å off the site.", "The level (+1/0) lies so near the valence-band top that the charge +1 may not be stable. In such a compound of Bi, HSE06's gap may be too wide as well as too narrow, and the levels' depths err with it.", "The remaining notes are on the crystal's structure and ground state.", "Without spin–orbit coupling, a wide gap in r²SCAN of an oxide of Bi is typically within about 10% of the measured edge of absorption."], "on_the_method": {"known_error": "Only two deep acceptors' levels were checked, which were 0.06 and 0.13 eV deeper than measured."}}, "run_times": {"this_property": ["Our DFT code, r²SCAN single point, 2 runs (20 atoms): 7 s (36 k-points) and 19 s (150 k-points) on 4 vCPUs.", "Our DFT code, HSE06 single point with band energies (20 atoms, 24 k-points, bands at 3 k-points): 1.8 min on 16 vCPUs (Intel Xeon).", "Our DFT code, r²SCAN single point with band energies (20 atoms, 72 k-points, bands at 4 k-points): 21 s on 4 vCPUs (AMD EPYC).", "Our DFT code, r²SCAN DFPT Γ-point phonons, permittivity and Born charges with their ground state (20 atoms, 36 k-points, further k-points of its own for the field's response): 41 s on 16 vCPUs (AMD EPYC).", "pydefect, finite-size charge corrections, 12 runs: 1 to 3 s each on 4 vCPUs (AMD EPYC), summing to 23 s.", "Its runs, timed or not, include those on the perfect crystal, and the semilocal search for the defect's structures."]}}